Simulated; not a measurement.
{"formula": "Ba3W2O9", "space_group": "R-3c", "property": "Seebeck coefficient against doping and temperature", "of": {"carriers": "holes"}, "method": {"name": "Boltzmann equation at a constant relaxation time, on HSE06's bands with spin–orbit coupling, as our own script fitted them to its levels and r²SCAN's", "program": "The DFT code and BoltzTraP2 26.3.1"}, "notes": ["BoltzTraP2 interpolated the bands from 45 k-points that symmetry leaves distinct, and misses further points near the edges by about 2 meV.", "Each mass is that of one parabolic band with as many holes and the same conductivity or Seebeck coefficient.", "The values without an axis are for grains of all orientations side by side.", "While one sign of carrier conducts, the coefficient depends on how the relaxation time changes with energy, and not on its length. The second set of values has scattering in proportion to the density of states, which in doped crystals missed measurements by more, nearly always falling short, and sometimes had the wrong sign.", "The highest power factor is sought among the dopings of 10¹⁷ to 10²¹ per cm³ that give the coefficient the carriers' own sign, and leave the Fermi level within 0.5 eV of the gap.", "Doping only moves the Fermi level in the static crystal's bands, which is crude at 10²¹ per cm³. Phonon drag and polarons are left out, and whether the crystal can be so doped or so heated isn't calculated.", "The remaining notes are on the crystal's structure and ground state.", "In a wide-gap oxide of Ti, V, Nb, Ta, Mo or W, the gap in r²SCAN is typically 0 to 15% below the measured edge of absorption, by our tests."], "caution": "Some of these results are doubtful; see the notes after them.", "structure": {"cell": {"a": 10.158, "c": 13.996}, "sites": [["Ba", "18e", 0.3291, 0, 0.25], ["W", "12c", 0, 0, 0.145], ["O", "18e", 0.8549, 0, 0.25], ["O", "36f", -0.0014, 0.1604, 0.0897]], "relaxed_in": "r²SCAN", "starting_structure": "a measured one from the Crystallography Open Database"}, "values": {"net_doping_per_cm3": [1e+18, 1e+19, 1e+20, 1e+21], "seebeck_coefficient_microvolt_per_K": {"300 K": [676, 478, 281, 92], "600 K": [742, 544, 346, 150], "900 K": [786, 588, 389, 192]}, "seebeck_coefficient_with_scattering_by_density_of_states_microvolt_per_K": {"300 K": [629, 431, 237, 52], "600 K": [701, 502, 304, 107], "900 K": [748, 549, 351, 152]}, "seebeck_coefficient_by_axis_microvolt_per_K": {"a": {"300 K": [677, 478, 282, 94], "600 K": [743, 545, 347, 151], "900 K": [785, 586, 388, 190]}, "c": {"300 K": [674, 476, 280, 89], "600 K": [741, 542, 344, 149], "900 K": [787, 589, 391, 195]}}, "conductivity_over_relaxation_time_1e18_per_ohm_m_s": {"300 K": [0.0061, 0.061, 0.6, 5.2], "600 K": [0.0038, 0.038, 0.38, 3.1], "900 K": [0.0023, 0.023, 0.22, 1.9]}, "conductivity_over_relaxation_time_by_axis_1e18_per_ohm_m_s": {"a": {"300 K": [0.005, 0.05, 0.5, 4.3], "600 K": [0.0032, 0.032, 0.31, 2.6], "900 K": [0.0019, 0.019, 0.19, 1.6]}, "c": {"300 K": [0.0083, 0.083, 0.82, 7.1], "600 K": [0.0052, 0.051, 0.5, 4.1], "900 K": [0.003, 0.03, 0.3, 2.6]}}, "fermi_level_below_the_valence_band_top_eV": {"300 K": [-0.14, -0.08, -0.02, 0.07], "600 K": [-0.35, -0.23, -0.11, 0.02], "900 K": [-0.59, -0.41, -0.23, -0.04]}, "conductivity_mass_in_electron_masses": {"300 K": [4.6, 4.6, 4.7, 5.4], "600 K": [7.3, 7.3, 7.5, 9.0], "900 K": [12, 12, 13, 15]}, "seebeck_mass_in_electron_masses": {"300 K": [4.1, 4.1, 4.0, 3.3], "600 K": [3.4, 3.4, 3.4, 3.1], "900 K": [3.2, 3.2, 3.2, 3.0]}, "highest_power_factor_over_relaxation_time_1e10_W_per_m_K2_s": {"300 K": 6.4, "600 K": 7.6, "900 K": 7.2}, "doping_at_that_power_factor_per_cm3": {"300 K": 4e+20, "600 K": 6e+20, "900 K": 9e+20}, "seebeck_coefficient_at_that_power_factor_microvolt_per_K": {"300 K": 172, "600 K": 195, "900 K": 199}, "gap_of_these_bands_eV": 4.98}, "ground_state": {"method": "r²SCAN", "program": "dft", "energy_above_hull_meV_per_atom": 0, "magnetic_order": "none"}, "notes_on_the_results": {"notes": ["The bands are r²SCAN's, corrected by a fit to HSE06's own levels at 36 k-points. Near the edges the fit misses a point that is left out of it by about 3 meV, on average.", "The bands have a gap of 4.98 eV, against a gap of 3.88 eV in r²SCAN with spin–orbit coupling.", "Within 0.3 eV of their top, the valence bands have maxima at Γ (one valley), at the zone-boundary point k = (0.5, 0, 0.5) (3 valleys, 0.15 eV lower), at Γ (one valley, 0.19 eV lower), at the zone-boundary point k = (0, 0.5, 1) (one valley, 0.22 eV lower) and further off at other points. Here k is in the reciprocal axes of the conventional cell. Valleys with a barrier of under 15 meV between them count as one."], "on_the_method": {"known_error": "In our only tests with gaps over 1 eV in r²SCAN, on three oxides and TiCoSb, whose gaps reach 2.2 eV, it fell short of all 14 measured coefficients, typically by a third."}}, "run_times": {"this_property": ["r²SCAN+SOC single point with band energies, 4 runs (28 atoms, 3×3×3 k-mesh): from 18 s (bands at 6 k-points) to 62 s (bands at 55 k-points) on 16 vCPUs (AMD EPYC), summing to 2.1 min.", "Gaussian-process model of a hybrid's correction to the bands, 3 runs: 1 to 2 s each on 4 vCPUs (AMD EPYC), summing to 5 s.", "HSE06+SOC single point with band energies, 5 runs (28 atoms, 3×3×3 k-mesh, bands at 6 k-points, light settings): 4.5 to 5.7 min each on 16 vCPUs (AMD EPYC), summing to 26 min.", "BoltzTraP2, band interpolation and Boltzmann transport (28 atoms, 28 bands, 45 irreducible k-points): 5 s on 4 vCPUs (AMD EPYC).", "BoltzTraP2, band interpolation and search for valleys (28 atoms, 28 bands, 45 irreducible k-points): 2 s on 4 vCPUs (AMD EPYC).", "Together these used 7.5 vCPU-hours."]}}